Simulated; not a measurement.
{"material": "amorphous Ta₅₆Nb₃₀Ge₁₄ oxide", "nominal_atomic_percent": {"Ge": 4.08, "Nb": 8.75, "O": 70.85, "Ta": 16.33}, "how_its_cells_were_made": "The learned potential PET-MAD-S 1.6 cooled 6 melts of about 101 atoms (starting temperature 4100 to 4500 K) at 90 to 98 K/ps, with its pressure corrected to DFT's, to 45% of their starting temperature, and then to 300 K in a few ps. VASP, in r²SCAN+rVV10 without spin, then relaxed each glass's atoms and volume at 0 K. Springs kept the hot anions from pairing. So fast a quench leaves more disorder than a real glass has, and the composition may really crystallise or unmix.", "cell": "Number 6 of 6. One cell's values scatter about the glass's.", "atoms_in_the_cell": {"Ge": 4, "Nb": 9, "O": 68, "Ta": 15}, "structure": {"method": "A learned potential's quench, last relaxed in r²SCAN+rVV10 by our DFT code.", "cubic_cell_side_angstrom": 11.154, "positions_angstrom": {"Ge": [[6.88, 5.66, 3.35], [6.53, 3.6, 10.5], [7.47, 1.07, 5.86], [5.51, 3.02, 7.54]], "Nb": [[2.21, 1.83, 7.26], [9.4, 8.18, 4.55], [11.04, 9.98, 0.54], [1.72, 2.02, 11.06], [9.91, 4.16, 10.1], [2.65, 6.03, 7.22], [3.41, 5.09, 3.6], [8.25, 1.22, 0.6], [3.47, 10.94, 5.15]], "O": [[2.82, 0.09, 6.98], [2.4, 9.74, 4.32], [9.19, 10.62, 0.09], [1.26, 9.32, 10.56], [3.17, 5.1, 5.76], [6.67, 2.4, 0.6], [0.87, 6.84, 2.09], [3.62, 8.6, 9.16], [6.33, 4.47, 6.98], [7.61, 1.92, 4.31], [1.42, 4.55, 3.65], [8.02, 4.39, 2.96], [6.56, 9.19, 8.74], [2.81, 8.71, 1.67], [0.5, 0.58, 0.04], [2.79, 3.69, 11.05], [10.82, 2.41, 4.29], [9.78, 9.97, 5.42], [2.16, 6.73, 10.81], [1.91, 1.84, 9.04], [6.1, 1.61, 6.72], [4.58, 7.2, 0.1], [10.6, 5.88, 9.51], [7.98, 4.42, 10.03], [1.52, 2.16, 1.89], [4.72, 9.75, 0.16], [7.52, 6.49, 4.77], [8.96, 10.66, 8.42], [5.33, 5.19, 3.93], [9.4, 6.84, 3.04], [3.49, 3.19, 3.59], [8.11, 9.1, 3.54], [4.72, 9.8, 6.18], [6.14, 7.31, 7.23], [4.66, 10.82, 8.71], [3.37, 5.37, 8.85], [6.69, 6.6, 1.91], [0.32, 3.27, 10.6], [5.51, 8.96, 2.79], [8.71, 5.8, 7.86], [9.11, 2.22, 10.55], [3.52, 5.4, 1.77], [9.19, 3.87, 5.51], [9.14, 7.5, 6.32], [10.06, 3.44, 8.21], [11.02, 8.97, 7.7], [9.23, 1.94, 2.1], [3.58, 7.58, 6.93], [3.82, 2.86, 7.22], [7.16, 10.62, 5.37], [6.95, 0.16, 10.43], [9.13, 8.16, 9.23], [0.26, 0.96, 7.02], [0.09, 8.12, 4.31], [1.09, 3.29, 6.48], [5.4, 4.84, 10.83], [5.78, 2.6, 9.23], [2.84, 7.02, 3.95], [2.31, 1.38, 4.96], [3.51, 1.14, 11.04], [9.06, 1.27, 6.53], [4.92, 0.2, 4.02], [0.41, 9.82, 2.24], [10.13, 8.18, 0.48], [7.31, 8.66, 0.2], [9.92, 4.94, 0.77], [7.15, 0.16, 2.1], [0.76, 6.44, 7.27]], "Ta": [[10.4, 2.8, 6.54], [5.01, 0.2, 10.38], [1.62, 2.71, 3.65], [10.28, 10.56, 7.09], [9.01, 2.96, 3.68], [6.58, 10.36, 3.52], [5.85, 8.11, 1.13], [1.74, 8.26, 3.2], [2.89, 8.43, 10.92], [10.33, 6.63, 1.46], [7.33, 6.06, 6.66], [4.88, 8.86, 7.76], [3.56, 5.32, 10.9], [10.24, 7.08, 8.05], [8.05, 9.59, 9.76]]}}, "density": {"method": "The volume that VASP's r²SCAN+rVV10 gave after the learned potential's quench.", "known_error": "It was 4% from the measured density (root mean square) in 45 oxide glasses and dense films.", "g_per_cm3": 5.9}, "thermal_conductivity": {"method": "Calculated by the harmonic theory of Allen and Feldman, in r²SCAN+rVV10 without spin, by our plane-wave PAW DFT code. That relaxed the cell's atoms again at its volume, to 0.003 eV/Å, and found its force constants by perturbation theory, at 500 eV and Γ. They were interpolated to 4×4×4 wavevectors, with the long-ranged forces of the Born charges. A mode's diffusivity sums its couplings to the others by the heat flux, and we gave that sum's delta function a Gaussian's standard deviation of 1.1 meV, which is four spacings of the lower half of the modes. The modes have Bose–Einstein statistics, and the structure is frozen at every temperature. Anharmonicity, the long free paths of sound waves, any electrons' heat and a film's interfaces are left out.", "known_error": "It usually reads low, and it failed its check on films. For about 55 bulk oxide glasses at room temperature, it gave a median 0.8 of the measured value, and 0.65 to 1.1 for eight in ten. About a quarter of those were measured as diffusivities, which we multiplied by our own heat capacities. For 19 oxide and nitride films the median was 0.8 too, but that range was 0.5 to 1.6, and it predicted the changes between one laboratory's films no better than assuming none. In–Zn and In–Ga–Zn oxides read 0.45 to 0.75, and no oxide of Hf or Zr could be checked. Other temperatures are nearly unchecked, and the cold values can be much lower still, as Si₃N₄'s was at 100 K.", "cautions": ["Some of these results are doubtful; see the notes after them."], "at_300_k_w_per_m_k": 0.731, "along_x_y_and_z_at_300_k_w_per_m_k": [0.742, 0.697, 0.756], "by_temperature_w_per_m_k": {"100 K": 0.408, "150 K": 0.538, "200 K": 0.624, "250 K": 0.686, "300 K": 0.731, "400 K": 0.792, "500 K": 0.828, "600 K": 0.85}, "notes_on_the_results": {"cautions": ["In this cell, some interpolated modes away from Γ are imaginary, and are left out."]}}, "dielectric_response": {"method": "Perturbation theory in r²SCAN+rVV10 by our DFT code, on a shifted 2×2×2 mesh, with the ions' part from the harmonic modes at Γ. One soft mode can dominate that part in a cell.", "known_error": "These weren't themselves checked against measurements. In 356 oxide cells both constants were a median 2% above those of a method in VASP, whose static constant erred by about 25% against measured oxides. That one was 1.6 to 1.8 times too high for five of nine films with much La or Zr, and only 0.4 to 0.6 of the four highest measured constants, those of Nb₂O₅, SrTa₂O₆, LaLuO₃ and a bismuth borate.", "electronic_dielectric_constant": 4.18, "static_dielectric_constant": 19.8, "mean_born_charges_e": {"Ge": 4.02, "Nb": 6.68, "O": -2.45, "Ta": 6.05}}, "run_times": ["r²SCAN+rVV10 relaxation, perturbation theory with a field and Allen–Feldman sums in our DFT code (96 atoms): 559 s on 16 vCPUs (AMD EPYC)."]}